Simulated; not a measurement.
{"formula": "SrMnRuAs2", "space_group": "I-4m2", "property": "band gap", "method": {"name": "HSE06, without phonons or spin–orbit coupling", "program": "dft", "known_error": "In our tests HSE06 closed several narrow gaps, of up to 0.3 eV, and an optical one of 0.75 eV. A zero can also be false where the real crystal has a lower symmetry."}, "notes": ["The run keeps the crystal's symmetry, so it could miss a gap that needs orbitals or charges to order.", "The remaining notes are on the crystal's structure and ground state.", "r²SCAN can give a metal moments that are too large, or that the real one lacks, and can choose the wrong order."], "caution": "The crystal's structure or ground state is in some doubt; see the notes after the results.", "values": {"band_gap_eV": 0.0}, "structure": {"cell": {"a": 4.011, "c": 12.456}, "sites": [["Sr", "2a", 0, 0, 0], ["Mn", "2c", 0, 0.5, 0.25], ["Ru", "2d", 0, 0.5, 0.75], ["As", "4e", 0, 0, 0.3653]], "relaxed_in": "r²SCAN", "starting_structure": "a calculated one from the Open Quantum Materials Database"}, "ground_state": {"method": "r²SCAN", "program": "dft", "energy_above_hull_meV_per_atom": 104, "band_gap_eV": 0.0, "magnetic_order": "antiferromagnetic"}, "notes_on_the_results": {"notes": ["The remaining notes are on the crystal's structure and ground state.", "In its magnetic order, a distortion strains the crystal by up to 0.4% and shifts atoms by up to 0.02 Å, which is averaged out in the structure that is given."]}, "run_times": {"this_property": ["HSE06 single point with band energies (10 atoms, 80 k-points, bands at 8 k-points, spin-polarised): 12 min on 16 vCPUs (AMD EPYC).", "HSE06 single point (10 atoms, 80 k-points, spin-polarised): 5.7 min on 16 vCPUs (AMD EPYC).", "Together these used 4.9 vCPU-hours."]}}